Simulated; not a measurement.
{"formula": "Cr", "space_group": "Im-3m", "property": "optical response and colour of a metal", "method": {"name": "r²SCAN", "program": "dft", "known_error": "In our tests on 21 metals, its reflectance near 633 nm missed the measured one by 4 percentage points in the median, but by 19 to 28 in copper, TiN and AuAl₂, and in an earlier test by 38 in VN."}, "notes": ["The spectrum is that of independent particles, without local fields or spin–orbit coupling. The free electrons' damping isn't calculated, but taken as 0.1 eV. The transitions between bands are smeared by 0.1 eV, and their lifetimes, which would smooth peaks and dips, are left out.", "A reflectance is a flat surface's at normal incidence, and the colour is that of its mirror reflection in daylight. They and ε are means over polarisations. The film is free-standing and has that mean ε, and the sunlight is AM1.5G. The sphere is far smaller than the wavelength, and a value for a range is a mean over photon energy. The dip is the lowest clear local minimum from 390 to 750 nm, and its place is only rough.", "These are the figures of the magnetic order that is given, and can change much with that order. The plasma energy and colour can be far off if the moments are false.", "The lowest plasmon is taken as the first energy at which ε₁ rises through zero with an ε₂ under 2, or under 5 if that zero is sharp. The strongest peak of energy loss can lie far higher. Over 8 eV ε₁ often grazes zero, so the plasmon can be many eV wide, and another zero could have counted. Its energy hasn't been tested against measurement.", "The remaining notes are on the crystal's structure and ground state.", "r²SCAN can give a metal moments that are too large, or that the real one lacks, and can choose the wrong order.", "r²SCAN's large moments on Cr made several metals' volumes over 5% too large in our tests."], "caution": "The crystal's structure or ground state is in some doubt; see the notes after the results.", "structure": {"cell": {"a": 2.961}, "sites": [["Cr", "2a", 0, 0, 0]], "relaxed_in": "r²SCAN", "starting_structure": "a calculated one from the Open Quantum Materials Database"}, "values": {"unscreened_plasma_energy_of_free_electrons_eV": 1.98, "lowest_plasmon_eV": 11.59, "interband_onset_eV": null, "reflectance_percent": {"450 nm": 50, "550 nm": 50, "633 nm": 53, "650 nm": 53}, "permittivity_at_633_nm": {"ε1": 10, "ε2": 25}, "dip_in_reflectance": {"wavelength_nm": 470, "reflectance_percent": 49}, "interband_ε2": {"0.5 eV": 12, "0.75 eV": 18, "1 eV": 21, "1.25 eV": 23, "1.5 eV": 29, "2 eV": 24, "3 eV": 23, "5 eV": 13}, "colour_CIELAB": {"L*": 76, "a*": 1, "b*": 0, "C*": 1}, "sunlight_absorbed_by_an_opaque_piece_percent": 47, "daylight_through_a_10_nm_film_percent": 19, "absorption_of_a_small_sphere_in_water_um2_per_um3": {"400 to 700 nm": 7.9, "700 to 1350 nm": 2.5}, "mean_interband_ε2_from_800_to_2500_nm": 21}, "ground_state": {"method": "r²SCAN", "program": "dft", "energy_above_hull_meV_per_atom": 0, "magnetic_order": "antiferromagnetic"}, "notes_on_the_results": {"notes": ["The mean ε₁ first rises through zero at 0.31 eV, but with an ε₂ of 34 that is too damped to count as a plasmon. The lowest zero that is sharp, or has little loss, is the plasmon at 11.59 eV.", "Up to 8 eV, the mean ε₂ of the transitions between bands has local peaks of 35 at 1.6 eV, 30 at 3.3 eV and 4.2 at 7.6 eV. It is already over 1 at 0.3 eV, the lowest energy that is looked at, so no onset is given. A clear window, in which it stays under 1 just above the plasmon, is looked for only where the plasmon lies under 5 eV.", "Between 0.5 and 5 eV, a small sphere of it in water absorbs with its most prominent peak at 4.56 eV, where its cross-section for each volume is 28 μm² per μm³ and ε is −5.5 + 17i. The sphere's plasmon needs ε₁ near −3.5 and a small ε₂.", "The remaining notes are on the crystal's structure and ground state.", "The crystal's relaxation began in space group R-3m with 1 atom in the primitive cell, and ended within 0.03 Å of the higher symmetry of space group Im-3m.", "Learned potentials relaxed some other structures of this formula and put them higher, and DFT didn't calculate them, so one may still be lower."]}, "run_times": {"this_property": ["r²SCAN single point with independent-particle optics (2 atoms, 8,788 k-points, 35 bands, k·p interpolation between the k-points, spin-polarised): 39 s on 4 vCPUs (Intel Xeon)."]}}